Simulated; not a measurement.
{"formula": "YAl7N8", "space_group": "Cm", "property": "point defect", "of": {"defect": "Mg on Y's site"}, "method": {"name": "r²SCAN supercell at one k-point, searched from several starting structures in PBEsol, corrected for its size, and set against HSE06's band edges", "program": "VASP 6.6.1, with our DFT code for the band edges and the permittivity, and pydefect 0.10.1 for the correction", "known_error": "Twenty-four acceptors' levels were 0.26 eV from measured ones on average, and mostly too deep, and localised holes were up to 0.8 eV too deep; formation energies were 0.5 eV off for Schottky and Frenkel pairs, nearly all in halides, and a like calculation of neutral oxygen vacancies was 0.8 eV off."}, "notes": ["Charges from +1 to −1 were calculated, in a supercell of 64 atoms whose images lie 9.8 Å apart. There, at one mean-value k-point, away from Γ, VASP relaxed seven defect structures with PBEsol, and then, with r²SCAN, the best at each charge that the defect held. A relaxation stops, often at its first step in the second functional, once it is predicted to gain under 4 meV more in the first or 8 meV in the second, and that gain is counted. One that runs out of steps may have up to 50 meV left. The size correction (after Kumagai and Oba) uses a static permittivity of 8.8 to 10.2 by axis.", "The remaining notes are on the crystal's structure and ground state.", "The gap in r²SCAN is typically 20 to 30% too narrow, by our tests."], "caution": "Some of these results are doubtful; see the notes after them.", "values": {"host_band_gap_eV": 4.53, "stable_charges": [0, -1], "further_charges_may_be_stable": true, "transition_levels": [{"charges": "0/-1", "above_valence_band_eV": 0.89, "below_conduction_band_eV": 3.64, "kind": "hole localised at the defect"}], "formation_energy_with_fermi_level_at_valence_band_top_eV": {"0": -0.21, "-1": 0.68}, "formation_energy_with_fermi_level_in_mid_gap_eV": -1.59, "growth_for_these_energies": {"favours_the_defect": "most", "chemical_potentials_from_elements_at_0_K_eV": {"Mg": -0.85, "Y": -2.89}, "in_equilibrium_with": ["the phases into which the crystal would decompose, in its place", "N₂ gas at 1000 K and 1 bar", "solid AlN from the Materials Project", "solid Mg₃N₂ from the Materials Project"]}, "unpaired_electrons": {"0": 1, "-1": 0}, "capture_of_a_carrier": {"charge_before": 0, "captures": "electron", "zero_phonon_line_eV": 3.64, "relaxation_energy_eV": 0.68, "mean_phonon_energy_meV": 74, "huang_rhys_factor": 9.2, "classical_barrier_to_nonradiative_capture_eV": 3.21, "emission_peak_if_radiative_eV": 2.96, "emission_width_at_300_K_eV": 0.56}}, "structure": {"cell": {"a": 10.182, "b": 6.377, "c": 7.505, "beta": 132.21}, "sites": [["Y", "2a", 0, 0, 0], ["Al", "2a", 0.0957, 0, 0.6747], ["Al", "2a", 0.5066, 0, 0.017], ["Al", "2a", 0.5782, 0, 0.6701], ["Al", "4b", 0.2526, 0.2555, 0.5069], ["Al", "4b", 0.3453, 0.2474, 0.1841], ["N", "2a", 0.219, 0, 0.0078], ["N", "2a", 0.285, 0, 0.6752], ["N", "2a", 0.7011, 0, 0.0124], ["N", "2a", 0.7467, 0, 0.6391], ["N", "4b", 0.0348, 0.2706, 0.1953], ["N", "4b", 0.4445, 0.2547, 0.5126]], "relaxed_in": "r²SCAN", "starting_structure": "an ordered model of a disordered alloy, made by putting other elements into a structure from the Materials Project or the Crystallography Open Database and relaxing it with the learned potential PET-OMat"}, "ground_state": {"method": "r²SCAN", "program": "our DFT code", "energy_above_hull_meV_per_atom": 152, "magnetic_order": "none"}, "notes_on_the_results": {"notes": ["Its formation energy is below zero at every Fermi level, so either the crystal takes up this defect in bulk, or a competing phase that would limit it isn't listed.", "Aligned by the mean electrostatic potential, HSE06's valence-band top lies 0.70 eV below r²SCAN's, and its conduction-band bottom 0.02 eV above r²SCAN's, whose gap is 3.80 eV with the supercell's settings. Unless it is said below, a deep level stays put while those edges move, so its depth changes by that edge's shift.", "At the level (0/−1) the hole is localised on a single N (one with 3 Al and 1 Mg neighbours). Its energy is taken from the orbital that it empties, in the distorted cell with that orbital filled, since r²SCAN would spread it out, and moves with the valence-band top from r²SCAN to HSE06. It isn't known whether the defect can turn positive, since no starting structure put a second hole into the first one's distortion.", "At a charge of −1, it has 4 N at 2.00 to 2.06 Å, where Y had 4 N at 2.13 to 2.19 Å. At a charge of 0 the defect has the localised hole. 58% of its orbital is on one N, with 15% in all on two more N nearby. The first N's 3 bonds to Al, of 1.87 Å, lengthen by 0.07 Å, and its bond to Mg, of 2.02 Å, lengthens by 0.11 Å.", "These energies put the crystal 152 meV per atom above its competing phases of other formulas, so it is taken as level with them, which narrows the chemical potentials' range or fixes them.", "At a charge of 0 the defect can capture an electron from the conduction-band bottom, which frees 3.64 eV. The atoms then move, by 1.1 amu^½ Å in mass-weighted distance, and give 0.68 eV to phonons, so the emission peaks at 2.96 eV. Of that relaxation, 0.20 eV is the correction for the cell's size, mostly for the ions' polarisation beyond it. The motion and its forces are only those within the cell. By the forces that set off that motion, the phonons' mean energy is 74 meV, and so the Huang–Rhys factor is 9.2. That makes the band 0.53 eV wide at half its height in the cold, and 0.56 eV at 300 K. The two states' parabolas cross 3.2 eV up, which is the classical barrier to capture without light. Any error in HSE06's gap passes into these energies. Stiff modes rule the phonons' mean energy, so the Huang–Rhys factor is a lower bound. In our tests in GaN, this method's emission peaks were 0.15 to 0.9 eV too low.", "By this method a hole also traps itself in the perfect crystal, by 0.49 eV, so no more than the rest of its depth binds it to the defect.", "N₂ is taken as no richer than at 1000 K and 1 bar, and all else is at 0 K. With the Fermi level less than 3.85 eV below the conduction-band bottom its energy is below zero, so it would form until it had pushed the Fermi level back. No growth is in equilibrium with so unstable a crystal. Its own atoms' chemical potentials are on average 0.15 eV higher than those that are used, and one element's may be several times that, which would shift the formation energies, but not the levels.", "Only the nearest neighbours are listed, so longer bonds may be left out. HSE06 often makes so wide a gap too narrow, by a few tenths of an eV or, in the widest, by over 2 eV, so levels may lie further from one edge or both than is given, and one just inside the true gap may be missed. The edges' error also passes into the formation energies of charged states, and of those with a shallow or localised carrier."]}, "run_times": {"this_property": ["Our DFT code, r²SCAN single point (16 atoms, 45 k-points): 6 s on 4 vCPUs (AMD EPYC).", "Our DFT code, HSE06 single point with band energies (16 atoms, 3×3×3 k-mesh, bands at 1 k-point): 25 s on 16 vCPUs (AMD EPYC).", "Our DFT code, r²SCAN single point with band energies (16 atoms, 108 k-points, bands at 4 k-points): 12 s on 4 vCPUs (AMD EPYC).", "Our DFT code, r²SCAN DFPT Γ-point phonons, permittivity and Born charges with their ground state (16 atoms, 45 k-points, 45-point k-mesh for the density and further k-points of its own for the field's response): 26 s on 16 vCPUs (AMD EPYC).", "pydefect, finite-size charge corrections, 11 runs: 2 to 3 s each on 4 vCPUs (AMD EPYC), summing to 24 s.", "Its runs, timed or not, include those on the perfect crystal, and any on an element, but not those behind its hull of competing phases."]}}